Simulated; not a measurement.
{"formula": "Mg4Pd3", "space_group": "R-3", "property": "plasma frequency and Fermi velocity", "method": {"name": "r²SCAN", "program": "The DFT code and BoltzTraP2 26.3.1", "known_error": "In our tests on 28 metals, its plasma frequencies missed the measured ones by 13% in the median and were mostly too high, most of all in the magnets Fe and FeSn, at 1.7 and 2.6 times the measured."}, "notes": ["BoltzTraP2 interpolated the bands from 4123 irreducible k-points. The sums over the Fermi surface are at 300 K, without spin–orbit coupling. The plasma frequency is Drude's, unscreened. All electrons are taken to have one mean free path λ, which isn't calculated. Correlations that make electrons heavier are left out."], "structure": {"cell": {"a": 11.946, "c": 5.556}, "sites": [["Mg", "3a", 0, 0, 0], ["Mg", "3b", 0, 0, 0.5], ["Mg", "18f", 0.051, 0.2505, 0.1757], ["Pd", "18f", 0.05, 0.2323, 0.6797]], "relaxed_in": "r²SCAN", "starting_structure": "a calculated one from the Alexandria database"}, "values": {"plasma_frequency_eV": 5.97, "rms_fermi_velocity_1e5_m_per_s": 8.42, "resistivity_times_mean_free_path_1e-16_ohm_m2": 12.1, "lowest_plasma_frequency_eV": 5.91, "highest_plasma_frequency_eV": 6.11, "resistivity_times_mean_free_path_along_best_axis_1e-16_ohm_m2": 11.7, "resistivity_times_mean_free_path_along_worst_axis_1e-16_ohm_m2": 12.3}, "ground_state": {"method": "r²SCAN", "program": "dft", "energy_above_hull_meV_per_atom": 19, "magnetic_order": "none"}, "notes_on_the_results": {"notes": ["The plasma frequency is 5.91 eV in the ab plane and 6.11 along c, with a root mean square of 5.97. On their own k-mesh, these sums have 0.32 states per eV and atom at the Fermi level.", "The resistivity times λ is 12.3 × 10⁻¹⁶ Ω m² in the ab plane and 11.7 along c, with a harmonic mean of 12.1."]}, "run_times": {"this_property": ["r²SCAN single point with band energies, 14 runs (14 atoms, 250 k-points): from 11 s (bands at 62 k-points) to 34 s (bands at 825 k-points) on 16 vCPUs (AMD EPYC), summing to 5.9 min.", "BoltzTraP2, band interpolation and Boltzmann transport, 4 runs (14 atoms, 7 bands): from 8 s (62 irreducible k-points) to 17 s (1,483 irreducible k-points) on 4 vCPUs (AMD EPYC), summing to 49 s.", "BoltzTraP2, band interpolation and Boltzmann transport (14 atoms, 7 bands, 4,123 irreducible k-points): 67 s on 32 vCPUs (AMD EPYC).", "Together these used 2.2 vCPU-hours."]}}